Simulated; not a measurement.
{"material": "amorphous La₀.₇Al₀.₃O₁.₅ on GaN", "family": "amorphous insulators on GaN and silicon carbide", "design": {"channel": "GaN", "host": "La", "guest": "Al", "share": 0.3, "nitrogen": 0}, "what": "one periodic stack of amorphous La₀.₇Al₀.₃O₁.₅ and GaN(0001), with two interfaces", "formula": "Al12Ga120La28H18N120O69", "method": "Quenched from the melt with the learned potential PET-MAD, and partly relaxed in r²SCAN with the channel's inner planes held. The barriers use this stack's line-up, HSE06 edges for the channel, and dielectric-dependent PBE0 edges for the vibrating glass. The channel is two mirrored halves, whose backs are capped with hydrogen and face each other across a gap.", "check_against_measurements": {"summary": "Barriers for holes were compared with 18 photoemission values from three groups, mostly of simple oxides on GaN. A change of insulator within one group's values was 0.63 eV off, against 1.03 eV for predicting no change, but among the metal oxides alone it was hardly better than predicting no change. Barriers for electrons failed the same check (1.6 eV off, no better than no change), and oxynitrides, the interface's own dipole and the other properties are unchecked.", "properties": {"barrier for holes": {"bar": "missed, with an error in a change of 0.63 eV, where 0.5 was allowed and predicting no change gives 1.03", "least_change_taken_as_resolved": "0.65 eV"}}, "failed": {"barrier for electrons": "an error in a change of 1.63 eV, against a bar of 0.50 and 1.60 for predicting no change"}}, "known_limit": "Against 12 measured cases on GaN and SiC, ten of this method's conduction edges were within about 0.8 eV, as often high as low. MgO's was about 3 eV too low, and that of an oxide of Al and Ti 1.5 eV too high. So a change in the barrier for electrons between insulators was no better than predicting none.", "caveats": ["By our own rule, a cell is partly crystallised if its cations' strongest Bragg peak is over half a perfect crystal's. Glassy ones have 0.15 to 0.4 of it, and some lie between.", "The hybrid's gaps of these glasses can miss those of real films by about 2 eV either way. Silica's is 9.9 eV against a measured 8.9 (Afanas'ev and Stesmans, 2000), and MgO's barriers on GaN are 2.3 eV for holes and 0.1 for electrons, against a measured 1.2 and 2.8 (Supardan and colleagues, 2019)."], "against_photoemission": "This very pair wasn't compared. In the check's La₂O₃ on GaN, the barrier for holes is 0.97 eV below one group's measured value. This design may miss by another amount.", "quench_ps": 13.8, "partly_crystallised": false, "strongest_bragg_peak_of_the_cations": 0.248, "barriers_ev": {"electrons": 1.827, "holes": 0.525}, "r2scan_gap_at_one_k_point_ev": 2.092, "largest_force_left_ev_angstrom": 0.183, "structure_from_learned_potential": {"lattice_angstrom": [[9.567, 5.524, 0.0], [-9.567, 5.524, 0.0], [0.0, 0.0, 46.534]], "sites_fractional": [["Ga", 0.9962, 0.4893, 0.6018], ["Ga", 0.1675, 0.8399, 0.6048], ["Ga", 0.0018, 0.9999, 0.6013], ["Ga", 0.1679, 0.3309, 0.5991], ["Ga", 0.3295, 0.6621, 0.6051], ["Ga", 0.3329, 0.1666, 0.6035], ["Ga", 0.5017, 0.4978, 0.6026], ["Ga", 0.663, 0.8269, 0.6013], ["Ga", 0.498, 0.9914, 0.6029], ["Ga", 0.6653, 0.3312, 0.5948], ["Ga", 0.841, 0.6711, 0.6045], ["Ga", 0.8335, 0.1621, 0.6014], ["N", 0.162, 0.6653, 0.5913], ["N", 0.3354, 0.0005, 0.5896], ["N", 0.1683, 0.1638, 0.5878], ["N", 0.3361, 0.5011, 0.589], ["N", 0.4955, 0.8252, 0.5887], ["N", 0.4987, 0.3304, 0.588], ["N", 0.6705, 0.6632, 0.5894], ["N", 0.8308, 0.9958, 0.5883], ["N", 0.6663, 0.1631, 0.5895], ["N", 0.8338, 0.4994, 0.5893], ["N", 0.0023, 0.8339, 0.5887], ["N", 0.9974, 0.3271, 0.5871], ["Ga", 0.1671, 0.6677, 0.5481], ["Ga", 0.333, 0.9999, 0.5476], ["Ga", 0.1669, 0.1656, 0.5464], ["Ga", 0.3344, 0.5016, 0.547], ["Ga", 0.4989, 0.8315, 0.5471], ["Ga", 0.4976, 0.3328, 0.5459], ["Ga", 0.6676, 0.6662, 0.5473], ["Ga", 0.8332, 0.9991, 0.5466], ["Ga", 0.6664, 0.1641, 0.5462], ["Ga", 0.8353, 0.5024, 0.5464], ["Ga", 0.0008, 0.8333, 0.5471], ["Ga", 0.9995, 0.3326, 0.5459], ["N", 0.0, 0.5, 0.5334], ["N", 0.1667, 0.8333, 0.5334], ["N", 0.0, 0.0, 0.5334], ["N", 0.1667, 0.3333, 0.5334], ["N", 0.3333, 0.6667, 0.5334], ["N", 0.3333, 0.1667, 0.5334], ["N", 0.5, 0.5, 0.5334], ["N", 0.6667, 0.8333, 0.5334], ["N", 0.5, 0.0, 0.5334], ["N", 0.6667, 0.3333, 0.5334], ["N", 0.8333, 0.6667, 0.5334], ["N", 0.8333, 0.1667, 0.5334], ["Ga", 0.0, 0.5, 0.4913], ["Ga", 0.1667, 0.8333, 0.4913], ["Ga", 0.0, 0.0, 0.4913], ["Ga", 0.1667, 0.3333, 0.4913], ["Ga", 0.3333, 0.6667, 0.4913], ["Ga", 0.3333, 0.1667, 0.4913], ["Ga", 0.5, 0.5, 0.4913], ["Ga", 0.6667, 0.8333, 0.4913], ["Ga", 0.5, 0.0, 0.4913], ["Ga", 0.6667, 0.3333, 0.4913], ["Ga", 0.8333, 0.6667, 0.4913], ["Ga", 0.8333, 0.1667, 0.4913], ["N", 0.1667, 0.6667, 0.4776], ["N", 0.3333, 1.0, 0.4776], ["N", 0.1667, 0.1667, 0.4776], ["N", 0.3333, 0.5, 0.4776], ["N", 0.5, 0.8333, 0.4776], ["N", 0.5, 0.3333, 0.4776], ["N", 0.6667, 0.6667, 0.4776], ["N", 0.8333, 1.0, 0.4776], ["N", 0.6667, 0.1667, 0.4776], ["N", 0.8333, 0.5, 0.4776], ["N", 0.0, 0.8333, 0.4776], ["N", 1.0, 0.3333, 0.4776], ["Ga", 0.1667, 0.6667, 0.4355], ["Ga", 0.3333, 1.0, 0.4355], ["Ga", 0.1667, 0.1667, 0.4355], ["Ga", 0.3333, 0.5, 0.4355], ["Ga", 0.5, 0.8333, 0.4355], ["Ga", 0.5, 0.3333, 0.4355], ["Ga", 0.6667, 0.6667, 0.4355], ["Ga", 0.8333, 1.0, 0.4355], ["Ga", 0.6667, 0.1667, 0.4355], ["Ga", 0.8333, 0.5, 0.4355], ["Ga", 0.0, 0.8333, 0.4355], ["Ga", 1.0, 0.3333, 0.4355], ["N", 0.0, 0.5, 0.4218], ["N", 0.1667, 0.8333, 0.4218], ["N", 0.0, 0.0, 0.4218], ["N", 0.1667, 0.3333, 0.4218], ["N", 0.3333, 0.6667, 0.4218], ["N", 0.3333, 0.1667, 0.4218], ["N", 0.5, 0.5, 0.4218], ["N", 0.6667, 0.8333, 0.4218], ["N", 0.5, 0.0, 0.4218], ["N", 0.6667, 0.3333, 0.4218], ["N", 0.8333, 0.6667, 0.4218], ["N", 0.8333, 0.1667, 0.4218], ["Ga", 0.0, 0.5, 0.3797], ["Ga", 0.1667, 0.8333, 0.3797], ["Ga", 0.0, 0.0, 0.3797], ["Ga", 0.1667, 0.3333, 0.3797], ["Ga", 0.3333, 0.6667, 0.3797], ["Ga", 0.3333, 0.1667, 0.3797], ["Ga", 0.5, 0.5, 0.3797], ["Ga", 0.6667, 0.8333, 0.3797], ["Ga", 0.5, 0.0, 0.3797], ["Ga", 0.6667, 0.3333, 0.3797], ["Ga", 0.8333, 0.6667, 0.3797], ["Ga", 0.8333, 0.1667, 0.3797], ["N", 0.1667, 0.6667, 0.3659], ["N", 0.3333, 1.0, 0.3659], ["N", 0.1667, 0.1667, 0.3659], ["N", 0.3333, 0.5, 0.3659], ["N", 0.5, 0.8333, 0.3659], ["N", 0.5, 0.3333, 0.3659], ["N", 0.6667, 0.6667, 0.3659], ["N", 0.8333, 1.0, 0.3659], ["N", 0.6667, 0.1667, 0.3659], ["N", 0.8333, 0.5, 0.3659], ["N", 0.0, 0.8333, 0.3659], ["N", 1.0, 0.3333, 0.3659], ["H", 0.3333, 1.0, 0.344], ["H", 0.1667, 0.1667, 0.344], ["H", 0.3333, 0.5, 0.344], ["H", 0.5, 0.8333, 0.344], ["H", 0.6667, 0.6667, 0.344], ["H", 0.6667, 0.1667, 0.344], ["H", 0.8333, 0.5, 0.344], ["H", 0.0, 0.8333, 0.344], ["H", 1.0, 0.3333, 0.344], ["Ga", 0.0065, 0.5022, 0.0007], ["Ga", 0.1671, 0.8314, 0.9995], ["Ga", 0.0018, 0.9984, 0.0098], ["Ga", 0.1655, 0.3222, 0.0009], ["Ga", 0.3346, 0.665, 0.9998], ["Ga", 0.3384, 0.1617, 0.9999], ["Ga", 0.5012, 0.4982, 0.9975], ["Ga", 0.6683, 0.8341, 0.0012], ["Ga", 0.5038, 1.0, 0.0006], ["Ga", 0.6739, 0.3345, 0.0008], ["Ga", 0.8332, 0.6649, 0.9985], ["Ga", 0.8396, 0.1729, 0.0025], ["N", 0.1699, 0.6678, 0.0141], ["N", 0.3356, 0.9955, 0.0139], ["N", 0.1729, 0.1612, 0.0158], ["N", 0.3334, 0.4949, 0.0126], ["N", 0.5014, 0.832, 0.0142], ["N", 0.5035, 0.3329, 0.0127], ["N", 0.6666, 0.6655, 0.0128], ["N", 0.8361, 0.0028, 0.0149], ["N", 0.669, 0.166, 0.0149], ["N", 0.8383, 0.5031, 0.014], ["N", 0.9993, 0.8296, 0.0142], ["N", 0.006, 0.3348, 0.0148], ["Ga", 0.1674, 0.6667, 0.0558], ["Ga", 0.3336, 0.9993, 0.0557], ["Ga", 0.1698, 0.1684, 0.0576], ["Ga", 0.3342, 0.5, 0.0551], ["Ga", 0.4994, 0.833, 0.0559], ["Ga", 0.5007, 0.3339, 0.0552], ["Ga", 0.6663, 0.6656, 0.0552], ["Ga", 0.8315, 0.0003, 0.0574], ["Ga", 0.6661, 0.1666, 0.0564], ["Ga", 0.8341, 0.5005, 0.0558], ["Ga", 0.9999, 0.8298, 0.0568], ["Ga", 0.0012, 0.3343, 0.0564], ["N", 0.0, 0.5, 0.0696], ["N", 0.1667, 0.8333, 0.0696], ["N", 0.0, 0.0, 0.0696], ["N", 0.1667, 0.3333, 0.0696], ["N", 0.3333, 0.6667, 0.0696], ["N", 0.3333, 0.1667, 0.0696], ["N", 0.5, 0.5, 0.0696], ["N", 0.6667, 0.8333, 0.0696], ["N", 0.5, 0.0, 0.0696], ["N", 0.6667, 0.3333, 0.0696], ["N", 0.8333, 0.6667, 0.0696], ["N", 0.8333, 0.1667, 0.0696], ["Ga", 0.0, 0.5, 0.1116], ["Ga", 0.1667, 0.8333, 0.1116], ["Ga", 0.0, 0.0, 0.1116], ["Ga", 0.1667, 0.3333, 0.1116], ["Ga", 0.3333, 0.6667, 0.1116], ["Ga", 0.3333, 0.1667, 0.1116], ["Ga", 0.5, 0.5, 0.1116], ["Ga", 0.6667, 0.8333, 0.1116], ["Ga", 0.5, 0.0, 0.1116], ["Ga", 0.6667, 0.3333, 0.1116], ["Ga", 0.8333, 0.6667, 0.1116], ["Ga", 0.8333, 0.1667, 0.1116], ["N", 0.1667, 0.6667, 0.1254], ["N", 0.3333, 1.0, 0.1254], ["N", 0.1667, 0.1667, 0.1254], ["N", 0.3333, 0.5, 0.1254], ["N", 0.5, 0.8333, 0.1254], ["N", 0.5, 0.3333, 0.1254], ["N", 0.6667, 0.6667, 0.1254], ["N", 0.8333, 1.0, 0.1254], ["N", 0.6667, 0.1667, 0.1254], ["N", 0.8333, 0.5, 0.1254], ["N", 0.0, 0.8333, 0.1254], ["N", 1.0, 0.3333, 0.1254], ["Ga", 0.1667, 0.6667, 0.1674], ["Ga", 0.3333, 1.0, 0.1674], ["Ga", 0.1667, 0.1667, 0.1674], ["Ga", 0.3333, 0.5, 0.1674], ["Ga", 0.5, 0.8333, 0.1674], ["Ga", 0.5, 0.3333, 0.1674], ["Ga", 0.6667, 0.6667, 0.1674], ["Ga", 0.8333, 1.0, 0.1674], ["Ga", 0.6667, 0.1667, 0.1674], ["Ga", 0.8333, 0.5, 0.1674], ["Ga", 0.0, 0.8333, 0.1674], ["Ga", 1.0, 0.3333, 0.1674], ["N", 0.0, 0.5, 0.1812], ["N", 0.1667, 0.8333, 0.1812], ["N", 0.0, 0.0, 0.1812], ["N", 0.1667, 0.3333, 0.1812], ["N", 0.3333, 0.6667, 0.1812], ["N", 0.3333, 0.1667, 0.1812], ["N", 0.5, 0.5, 0.1812], ["N", 0.6667, 0.8333, 0.1812], ["N", 0.5, 0.0, 0.1812], ["N", 0.6667, 0.3333, 0.1812], ["N", 0.8333, 0.6667, 0.1812], ["N", 0.8333, 0.1667, 0.1812], ["Ga", 0.0, 0.5, 0.2232], ["Ga", 0.1667, 0.8333, 0.2232], ["Ga", 0.0, 0.0, 0.2232], ["Ga", 0.1667, 0.3333, 0.2232], ["Ga", 0.3333, 0.6667, 0.2232], ["Ga", 0.3333, 0.1667, 0.2232], ["Ga", 0.5, 0.5, 0.2232], ["Ga", 0.6667, 0.8333, 0.2232], ["Ga", 0.5, 0.0, 0.2232], ["Ga", 0.6667, 0.3333, 0.2232], ["Ga", 0.8333, 0.6667, 0.2232], ["Ga", 0.8333, 0.1667, 0.2232], ["N", 0.1667, 0.6667, 0.237], ["N", 0.3333, 1.0, 0.237], ["N", 0.1667, 0.1667, 0.237], ["N", 0.3333, 0.5, 0.237], ["N", 0.5, 0.8333, 0.237], ["N", 0.5, 0.3333, 0.237], ["N", 0.6667, 0.6667, 0.237], ["N", 0.8333, 1.0, 0.237], ["N", 0.6667, 0.1667, 0.237], ["N", 0.8333, 0.5, 0.237], ["N", 0.0, 0.8333, 0.237], ["N", 1.0, 0.3333, 0.237], ["H", 0.3333, 1.0, 0.2589], ["H", 0.1667, 0.1667, 0.2589], ["H", 0.3333, 0.5, 0.2589], ["H", 0.5, 0.8333, 0.2589], ["H", 0.6667, 0.6667, 0.2589], ["H", 0.6667, 0.1667, 0.2589], ["H", 0.8333, 0.5, 0.2589], ["H", 0.0, 0.8333, 0.2589], ["H", 1.0, 0.3333, 0.2589], ["O", 0.9781, 0.4412, 0.6407], ["La", 0.0209, 0.4057, 0.8748], ["O", 0.9833, 0.9968, 0.6407], ["La", 0.1129, 0.6491, 0.666], ["O", 0.428, 0.0598, 0.8381], ["La", 0.0332, 0.9137, 0.6817], ["O", 0.1033, 0.3261, 0.8362], ["O", 0.0597, 0.5672, 0.716], ["O", 0.1474, 0.2629, 0.9636], ["O", 0.8576, 0.0572, 0.863], ["O", 0.0611, 0.3131, 0.6895], ["O", 0.2281, 0.1077, 0.701], ["La", 0.2417, 0.2254, 0.8547], ["O", 0.8034, 0.3119, 0.7347], ["O", 0.3431, 0.347, 0.7392], ["O", 0.4181, 0.8421, 0.8827], ["La", 0.2032, 0.5537, 0.8083], ["La", 0.3097, 0.3474, 0.6719], ["O", 0.476, 0.6176, 0.9037], ["O", 0.675, 0.6952, 0.8384], ["O", 0.5741, 0.2537, 0.8886], ["La", 0.6656, 0.8253, 0.7972], ["O", 0.5106, 0.8191, 0.73], ["O", 0.4872, 0.401, 0.8405], ["O", 0.1191, 0.9837, 0.8453], ["La", 0.2417, 0.771, 0.7439], ["O", 0.6289, 0.0931, 0.6968], ["O", 0.5286, 0.0065, 0.9604], ["Al", 0.3782, 0.6665, 0.8822], ["O", 0.3016, 0.2492, 0.9075], ["O", 0.4727, 0.5665, 0.7962], ["O", 0.8895, 0.6864, 0.7081], ["O", 0.5034, 0.9755, 0.6414], ["La", 0.6878, 0.5824, 0.6733], ["Al", 0.8758, 0.7178, 0.746], ["La", 0.4944, 0.804, 0.6765], ["O", 0.1509, 0.8286, 0.9604], ["O", 0.3393, 0.1424, 0.9607], ["La", 0.7558, 0.0241, 0.7292], ["O", 0.0909, 0.6071, 0.844], ["Al", 0.8835, 0.5169, 0.7181], ["La", 0.6134, 0.0696, 0.8688], ["O", 0.6754, 0.8355, 0.641], ["O", 0.332, 0.6652, 0.9605], ["O", 0.002, 0.4869, 0.9613], ["O", 0.4822, 0.5847, 0.6927], ["La", 0.0919, 0.0284, 0.7811], ["O", 0.3726, 0.5971, 0.848], ["La", 0.2723, 0.4564, 0.9345], ["La", 0.8788, 0.1715, 0.8144], ["La", 0.4, 0.0543, 0.6715], ["O", 0.294, 0.8292, 0.6946], ["O", 0.257, 0.5699, 0.7559], ["La", 0.684, 0.7128, 0.9281], ["O", 0.3508, 0.107, 0.7598], ["O", 0.988, 0.1336, 0.7552], ["O", 0.9647, 0.3906, 0.7837], ["Al", 0.8864, 0.0791, 0.8999], ["O", 0.3106, 0.6558, 0.6449], ["O", 0.5009, 0.4961, 0.9574], ["O", 0.1709, 0.8641, 0.6447], ["O", 0.7012, 0.3373, 0.9616], ["Al", 0.6887, 0.0236, 0.9495], ["O", 0.8332, 0.5411, 0.7543], ["O", 0.6998, 0.0403, 0.7738], ["O", 0.8725, 0.6776, 0.6435], ["O", 0.1625, 0.8547, 0.9019], ["La", 0.8878, 0.8604, 0.8586], ["O", 0.7974, 0.6289, 0.8935], ["Al", 0.8108, 0.3818, 0.7706], ["O", 0.8025, 0.2899, 0.8487], ["O", 0.8328, 0.6771, 0.9592], ["Al", 0.8523, 0.3426, 0.9468], ["Al", 0.6711, 0.2607, 0.7072], ["O", 0.8315, 0.1823, 0.962], ["La", 0.7068, 0.4305, 0.8612], ["O", 0.8303, 0.9357, 0.6888], ["Al", 0.0014, 0.3054, 0.6546], ["La", 0.5137, 0.305, 0.9319], ["La", 0.1345, 0.0757, 0.9339], ["Al", 0.5017, 0.5645, 0.8345], ["O", 0.657, 0.3014, 0.7903], ["O", 0.5091, 0.2559, 0.7091], ["O", 0.3008, 0.8007, 0.7945], ["La", 0.4629, 0.3404, 0.788], ["O", 0.7692, 0.4238, 0.6894], ["O", 0.8682, 0.4025, 0.9114], ["O", 0.5095, 0.4775, 0.6412], ["O", 0.8916, 0.9524, 0.8098], ["La", 0.497, 0.037, 0.794], ["Al", 0.8271, 0.9844, 0.6531], ["La", 0.3314, 0.8389, 0.9322], ["O", 0.8503, 0.15, 0.6423], ["O", 0.3374, 0.1847, 0.6425], ["La", 0.0785, 0.359, 0.7381], ["O", 0.0429, 0.2352, 0.9056], ["O", 0.6929, 0.8768, 0.9624], ["La", 0.4785, 0.6054, 0.7418], ["O", 0.216, 0.5886, 0.9017], ["O", 0.2547, 0.2202, 0.8054], ["O", 0.7192, 0.0385, 0.913], ["O", 0.6309, 0.9788, 0.8259], ["Al", 0.3513, 0.1968, 0.7286], ["O", 0.9062, 0.9346, 0.91], ["La", 0.2302, 0.8517, 0.8532], ["O", 0.0509, 0.8301, 0.7544], ["O", 0.7433, 0.7555, 0.7531], ["O", 0.1526, 0.3246, 0.6379], ["La", 0.9773, 0.6537, 0.9261]]}, "structure_after_r2scan": {"lattice_angstrom": [[9.567, 5.524, 0.0], [-9.567, 5.524, 0.0], [0.0, 0.0, 46.534]], "sites_fractional": [["Ga", 0.995, 0.4932, 0.6009], ["Ga", 0.1657, 0.8435, 0.6046], ["Ga", 0.9993, 0.0003, 0.602], ["Ga", 0.1649, 0.3311, 0.5999], ["Ga", 0.3235, 0.6626, 0.6054], ["Ga", 0.3302, 0.169, 0.604], ["Ga", 0.498, 0.4994, 0.6024], ["Ga", 0.6618, 0.8297, 0.6022], ["Ga", 0.4958, 0.995, 0.6032], ["Ga", 0.6648, 0.3336, 0.5953], ["Ga", 0.8409, 0.6717, 0.6036], ["Ga", 0.8329, 0.1658, 0.6016], ["N", 0.1602, 0.6687, 0.5904], ["N", 0.3344, 0.0041, 0.5894], ["N", 0.1653, 0.1647, 0.588], ["N", 0.3318, 0.5019, 0.589], ["N", 0.4935, 0.827, 0.5895], ["N", 0.4979, 0.3329, 0.5882], ["N", 0.6689, 0.6661, 0.5897], ["N", 0.8289, 0.9981, 0.5886], ["N", 0.6653, 0.1652, 0.5893], ["N", 0.8318, 0.5006, 0.5882], ["N", 0.0004, 0.8366, 0.5881], ["N", 0.9965, 0.3295, 0.587], ["Ga", 0.167, 0.6683, 0.5481], ["Ga", 0.3329, 0.0004, 0.5478], ["Ga", 0.1664, 0.1657, 0.5468], ["Ga", 0.3334, 0.5015, 0.5473], ["Ga", 0.4986, 0.8316, 0.5477], ["Ga", 0.4975, 0.3329, 0.5463], ["Ga", 0.6676, 0.6669, 0.5477], ["Ga", 0.8331, 0.9993, 0.547], ["Ga", 0.6663, 0.1645, 0.5465], ["Ga", 0.8348, 0.5022, 0.5462], ["Ga", 0.0007, 0.834, 0.5471], ["Ga", 0.9996, 0.3327, 0.546], ["N", 0.0, 0.5, 0.5334], ["N", 0.1667, 0.8333, 0.5334], ["N", 0.0, 0.0, 0.5334], ["N", 0.1667, 0.3333, 0.5334], ["N", 0.3333, 0.6667, 0.5334], ["N", 0.3333, 0.1667, 0.5334], ["N", 0.5, 0.5, 0.5334], ["N", 0.6667, 0.8333, 0.5334], ["N", 0.5, 0.0, 0.5334], ["N", 0.6667, 0.3333, 0.5334], ["N", 0.8333, 0.6667, 0.5334], ["N", 0.8333, 0.1667, 0.5334], ["Ga", 0.0, 0.5, 0.4913], ["Ga", 0.1667, 0.8333, 0.4913], ["Ga", 0.0, 0.0, 0.4913], ["Ga", 0.1667, 0.3333, 0.4913], ["Ga", 0.3333, 0.6667, 0.4913], ["Ga", 0.3333, 0.1667, 0.4913], ["Ga", 0.5, 0.5, 0.4913], ["Ga", 0.6667, 0.8333, 0.4913], ["Ga", 0.5, 0.0, 0.4913], ["Ga", 0.6667, 0.3333, 0.4913], ["Ga", 0.8333, 0.6667, 0.4913], ["Ga", 0.8333, 0.1667, 0.4913], ["N", 0.1667, 0.6667, 0.4776], ["N", 0.3333, 1.0, 0.4776], ["N", 0.1667, 0.1667, 0.4776], ["N", 0.3333, 0.5, 0.4776], ["N", 0.5, 0.8333, 0.4776], ["N", 0.5, 0.3333, 0.4776], ["N", 0.6667, 0.6667, 0.4776], ["N", 0.8333, 1.0, 0.4776], ["N", 0.6667, 0.1667, 0.4776], ["N", 0.8333, 0.5, 0.4776], ["N", 0.0, 0.8333, 0.4776], ["N", 1.0, 0.3333, 0.4776], ["Ga", 0.1667, 0.6667, 0.4355], ["Ga", 0.3333, 1.0, 0.4355], ["Ga", 0.1667, 0.1667, 0.4355], ["Ga", 0.3333, 0.5, 0.4355], ["Ga", 0.5, 0.8333, 0.4355], ["Ga", 0.5, 0.3333, 0.4355], ["Ga", 0.6667, 0.6667, 0.4355], ["Ga", 0.8333, 1.0, 0.4355], ["Ga", 0.6667, 0.1667, 0.4355], ["Ga", 0.8333, 0.5, 0.4355], ["Ga", 0.0, 0.8333, 0.4355], ["Ga", 1.0, 0.3333, 0.4355], ["N", 0.0, 0.5, 0.4218], ["N", 0.1667, 0.8333, 0.4218], ["N", 0.0, 0.0, 0.4218], ["N", 0.1667, 0.3333, 0.4218], ["N", 0.3333, 0.6667, 0.4218], ["N", 0.3333, 0.1667, 0.4218], ["N", 0.5, 0.5, 0.4218], ["N", 0.6667, 0.8333, 0.4218], ["N", 0.5, 0.0, 0.4218], ["N", 0.6667, 0.3333, 0.4218], ["N", 0.8333, 0.6667, 0.4218], ["N", 0.8333, 0.1667, 0.4218], ["Ga", 0.0, 0.5, 0.3797], ["Ga", 0.1667, 0.8333, 0.3797], ["Ga", 0.0, 0.0, 0.3797], ["Ga", 0.1667, 0.3333, 0.3797], ["Ga", 0.3333, 0.6667, 0.3797], ["Ga", 0.3333, 0.1667, 0.3797], ["Ga", 0.5, 0.5, 0.3797], ["Ga", 0.6667, 0.8333, 0.3797], ["Ga", 0.5, 0.0, 0.3797], ["Ga", 0.6667, 0.3333, 0.3797], ["Ga", 0.8333, 0.6667, 0.3797], ["Ga", 0.8333, 0.1667, 0.3797], ["N", 0.1667, 0.6667, 0.3659], ["N", 0.3333, 1.0, 0.3659], ["N", 0.1667, 0.1667, 0.3659], ["N", 0.3333, 0.5, 0.3659], ["N", 0.5, 0.8333, 0.3659], ["N", 0.5, 0.3333, 0.3659], ["N", 0.6667, 0.6667, 0.3659], ["N", 0.8333, 1.0, 0.3659], ["N", 0.6667, 0.1667, 0.3659], ["N", 0.8333, 0.5, 0.3659], ["N", 0.0, 0.8333, 0.3659], ["N", 1.0, 0.3333, 0.3659], ["H", 0.3333, 1.0, 0.344], ["H", 0.1667, 0.1667, 0.344], ["H", 0.3333, 0.5, 0.344], ["H", 0.5, 0.8333, 0.344], ["H", 0.6667, 0.6667, 0.344], ["H", 0.6667, 0.1667, 0.344], ["H", 0.8333, 0.5, 0.344], ["H", 0.0, 0.8333, 0.344], ["H", 1.0, 0.3333, 0.344], ["Ga", 0.0063, 0.5057, 0.0007], ["Ga", 0.1644, 0.8314, 0.0011], ["Ga", 0.0017, 0.0015, 0.0084], ["Ga", 0.1658, 0.3265, 0.9997], ["Ga", 0.3342, 0.6691, 0.9999], ["Ga", 0.335, 0.1622, 0.9979], ["Ga", 0.4998, 0.5034, 0.997], ["Ga", 0.6676, 0.8395, 0.0005], ["Ga", 0.5044, 0.0044, 0.0015], ["Ga", 0.6724, 0.3371, 0.0008], ["Ga", 0.8313, 0.6683, 0.9984], ["Ga", 0.8409, 0.1778, 0.0028], ["N", 0.1693, 0.669, 0.0151], ["N", 0.3345, 0.999, 0.0139], ["N", 0.1724, 0.1644, 0.015], ["N", 0.3329, 0.4985, 0.0128], ["N", 0.5016, 0.8359, 0.0146], ["N", 0.5007, 0.3349, 0.0119], ["N", 0.6654, 0.6703, 0.0128], ["N", 0.8364, 0.0062, 0.0147], ["N", 0.6701, 0.1704, 0.0154], ["N", 0.8372, 0.5065, 0.0141], ["N", 0.9969, 0.8322, 0.0147], ["N", 0.0073, 0.3388, 0.015], ["Ga", 0.1672, 0.6665, 0.0561], ["Ga", 0.3336, 0.0002, 0.0555], ["Ga", 0.1699, 0.1687, 0.0568], ["Ga", 0.3339, 0.5002, 0.0548], ["Ga", 0.4994, 0.8332, 0.0559], ["Ga", 0.4999, 0.334, 0.0545], ["Ga", 0.666, 0.6663, 0.0549], ["Ga", 0.8317, 0.0005, 0.057], ["Ga", 0.6664, 0.1673, 0.0565], ["Ga", 0.8341, 0.5011, 0.0555], ["Ga", 0.9992, 0.8306, 0.0566], ["Ga", 0.0018, 0.335, 0.0562], ["N", 0.0, 0.5, 0.0696], ["N", 0.1667, 0.8333, 0.0696], ["N", 0.0, 0.0, 0.0696], ["N", 0.1667, 0.3333, 0.0696], ["N", 0.3333, 0.6667, 0.0696], ["N", 0.3333, 0.1667, 0.0696], ["N", 0.5, 0.5, 0.0696], ["N", 0.6667, 0.8333, 0.0696], ["N", 0.5, 0.0, 0.0696], ["N", 0.6667, 0.3333, 0.0696], ["N", 0.8333, 0.6667, 0.0696], ["N", 0.8333, 0.1667, 0.0696], ["Ga", 0.0, 0.5, 0.1116], ["Ga", 0.1667, 0.8333, 0.1116], ["Ga", 0.0, 0.0, 0.1116], ["Ga", 0.1667, 0.3333, 0.1116], ["Ga", 0.3333, 0.6667, 0.1116], ["Ga", 0.3333, 0.1667, 0.1116], ["Ga", 0.5, 0.5, 0.1116], ["Ga", 0.6667, 0.8333, 0.1116], ["Ga", 0.5, 0.0, 0.1116], ["Ga", 0.6667, 0.3333, 0.1116], ["Ga", 0.8333, 0.6667, 0.1116], ["Ga", 0.8333, 0.1667, 0.1116], ["N", 0.1667, 0.6667, 0.1254], ["N", 0.3333, 1.0, 0.1254], ["N", 0.1667, 0.1667, 0.1254], ["N", 0.3333, 0.5, 0.1254], ["N", 0.5, 0.8333, 0.1254], ["N", 0.5, 0.3333, 0.1254], ["N", 0.6667, 0.6667, 0.1254], ["N", 0.8333, 1.0, 0.1254], ["N", 0.6667, 0.1667, 0.1254], ["N", 0.8333, 0.5, 0.1254], ["N", 0.0, 0.8333, 0.1254], ["N", 1.0, 0.3333, 0.1254], ["Ga", 0.1667, 0.6667, 0.1674], ["Ga", 0.3333, 1.0, 0.1674], ["Ga", 0.1667, 0.1667, 0.1674], ["Ga", 0.3333, 0.5, 0.1674], ["Ga", 0.5, 0.8333, 0.1674], ["Ga", 0.5, 0.3333, 0.1674], ["Ga", 0.6667, 0.6667, 0.1674], ["Ga", 0.8333, 1.0, 0.1674], ["Ga", 0.6667, 0.1667, 0.1674], ["Ga", 0.8333, 0.5, 0.1674], ["Ga", 0.0, 0.8333, 0.1674], ["Ga", 1.0, 0.3333, 0.1674], ["N", 0.0, 0.5, 0.1812], ["N", 0.1667, 0.8333, 0.1812], ["N", 0.0, 0.0, 0.1812], ["N", 0.1667, 0.3333, 0.1812], ["N", 0.3333, 0.6667, 0.1812], ["N", 0.3333, 0.1667, 0.1812], ["N", 0.5, 0.5, 0.1812], ["N", 0.6667, 0.8333, 0.1812], ["N", 0.5, 0.0, 0.1812], ["N", 0.6667, 0.3333, 0.1812], ["N", 0.8333, 0.6667, 0.1812], ["N", 0.8333, 0.1667, 0.1812], ["Ga", 0.0, 0.5, 0.2232], ["Ga", 0.1667, 0.8333, 0.2232], ["Ga", 0.0, 0.0, 0.2232], ["Ga", 0.1667, 0.3333, 0.2232], ["Ga", 0.3333, 0.6667, 0.2232], ["Ga", 0.3333, 0.1667, 0.2232], ["Ga", 0.5, 0.5, 0.2232], ["Ga", 0.6667, 0.8333, 0.2232], ["Ga", 0.5, 0.0, 0.2232], ["Ga", 0.6667, 0.3333, 0.2232], ["Ga", 0.8333, 0.6667, 0.2232], ["Ga", 0.8333, 0.1667, 0.2232], ["N", 0.1667, 0.6667, 0.237], ["N", 0.3333, 1.0, 0.237], ["N", 0.1667, 0.1667, 0.237], ["N", 0.3333, 0.5, 0.237], ["N", 0.5, 0.8333, 0.237], ["N", 0.5, 0.3333, 0.237], ["N", 0.6667, 0.6667, 0.237], ["N", 0.8333, 1.0, 0.237], ["N", 0.6667, 0.1667, 0.237], ["N", 0.8333, 0.5, 0.237], ["N", 0.0, 0.8333, 0.237], ["N", 1.0, 0.3333, 0.237], ["H", 0.3333, 1.0, 0.2589], ["H", 0.1667, 0.1667, 0.2589], ["H", 0.3333, 0.5, 0.2589], ["H", 0.5, 0.8333, 0.2589], ["H", 0.6667, 0.6667, 0.2589], ["H", 0.6667, 0.1667, 0.2589], ["H", 0.8333, 0.5, 0.2589], ["H", 0.0, 0.8333, 0.2589], ["H", 1.0, 0.3333, 0.2589], ["O", 0.9695, 0.4485, 0.6393], ["La", 0.0105, 0.4476, 0.8734], ["O", 0.9752, 0.9962, 0.641], ["La", 0.0852, 0.6556, 0.6658], ["O", 0.4167, 0.0888, 0.8402], ["La", 0.0403, 0.938, 0.6845], ["O", 0.0921, 0.3738, 0.834], ["O", 0.0375, 0.6082, 0.7165], ["O", 0.1509, 0.2756, 0.9624], ["O", 0.8507, 0.1031, 0.8634], ["O", 0.0633, 0.3594, 0.6891], ["O", 0.2223, 0.1399, 0.7018], ["La", 0.223, 0.2715, 0.8568], ["O", 0.7856, 0.3654, 0.7362], ["O", 0.3403, 0.375, 0.741], ["O", 0.4134, 0.882, 0.8854], ["La", 0.192, 0.6031, 0.8081], ["La", 0.3068, 0.3701, 0.6733], ["O", 0.471, 0.6543, 0.9035], ["O", 0.6651, 0.7242, 0.8387], ["O", 0.5744, 0.3007, 0.8876], ["La", 0.6598, 0.8654, 0.7987], ["O", 0.4904, 0.84, 0.7257], ["O", 0.4645, 0.4377, 0.8411], ["O", 0.1126, 0.034, 0.863], ["La", 0.2326, 0.8098, 0.7425], ["O", 0.6335, 0.136, 0.6965], ["O", 0.5301, 0.0203, 0.962], ["Al", 0.3715, 0.7056, 0.883], ["O", 0.3058, 0.2896, 0.9078], ["O", 0.4606, 0.6044, 0.7962], ["O", 0.859, 0.7162, 0.7077], ["O", 0.5012, 0.9895, 0.6417], ["La", 0.6843, 0.6223, 0.6702], ["Al", 0.8571, 0.764, 0.7445], ["La", 0.4722, 0.8092, 0.6751], ["O", 0.1386, 0.8178, 0.9628], ["O", 0.332, 0.1391, 0.9587], ["La", 0.736, 0.0413, 0.7289], ["O", 0.0846, 0.658, 0.8448], ["Al", 0.86, 0.5551, 0.7192], ["La", 0.6104, 0.1125, 0.8694], ["O", 0.6739, 0.8415, 0.6424], ["O", 0.3323, 0.6778, 0.9612], ["O", 0.0007, 0.4935, 0.9617], ["O", 0.4737, 0.6027, 0.6928], ["La", 0.0758, 0.0735, 0.776], ["O", 0.3644, 0.6441, 0.848], ["La", 0.2614, 0.4711, 0.9329], ["La", 0.8688, 0.2154, 0.8129], ["La", 0.4011, 0.0768, 0.672], ["O", 0.2731, 0.8548, 0.6935], ["O", 0.2417, 0.6027, 0.7549], ["La", 0.6767, 0.7266, 0.9277], ["O", 0.3423, 0.1332, 0.7595], ["O", 0.964, 0.1821, 0.7565], ["O", 0.9496, 0.4422, 0.7841], ["Al", 0.884, 0.1229, 0.9003], ["O", 0.2933, 0.6569, 0.6446], ["O", 0.499, 0.5105, 0.9571], ["O", 0.1662, 0.8732, 0.6434], ["O", 0.6975, 0.3439, 0.9618], ["Al", 0.6891, 0.0412, 0.9497], ["O", 0.817, 0.5927, 0.7558], ["O", 0.6719, 0.064, 0.7725], ["O", 0.8734, 0.6736, 0.642], ["O", 0.1602, 0.8886, 0.9076], ["La", 0.8747, 0.9009, 0.8602], ["O", 0.798, 0.6632, 0.893], ["Al", 0.7949, 0.4345, 0.7723], ["O", 0.7936, 0.3335, 0.8472], ["O", 0.8244, 0.6855, 0.9594], ["Al", 0.8495, 0.3525, 0.9468], ["Al", 0.6647, 0.2995, 0.7066], ["O", 0.8345, 0.1952, 0.963], ["La", 0.6933, 0.4728, 0.8579], ["O", 0.8385, 0.9667, 0.6901], ["Al", 0.9975, 0.3196, 0.6546], ["La", 0.5115, 0.3236, 0.9323], ["La", 0.1362, 0.0888, 0.9272], ["Al", 0.488, 0.6039, 0.8345], ["O", 0.6434, 0.3512, 0.7926], ["O", 0.4978, 0.2829, 0.7072], ["O", 0.2935, 0.8412, 0.7917], ["La", 0.4378, 0.3672, 0.7901], ["O", 0.7602, 0.4612, 0.6886], ["O", 0.8637, 0.4215, 0.9125], ["O", 0.4981, 0.4908, 0.6411], ["O", 0.8934, 0.9917, 0.8102], ["La", 0.4827, 0.0731, 0.7951], ["Al", 0.8258, 0.9955, 0.654], ["La", 0.3297, 0.8605, 0.9353], ["O", 0.8487, 0.1592, 0.6424], ["O", 0.335, 0.197, 0.6425], ["La", 0.0498, 0.403, 0.7378], ["O", 0.0471, 0.2774, 0.9032], ["O", 0.6901, 0.8915, 0.9621], ["La", 0.4621, 0.6332, 0.7425], ["O", 0.2084, 0.6225, 0.9023], ["O", 0.233, 0.224, 0.808], ["O", 0.7192, 0.0887, 0.9141], ["O", 0.6283, 0.021, 0.8262], ["Al", 0.3494, 0.2277, 0.729], ["O", 0.891, 0.9719, 0.9111], ["La", 0.2226, 0.8968, 0.8588], ["O", 0.0367, 0.8814, 0.7474], ["O", 0.7323, 0.8113, 0.7525], ["O", 0.1427, 0.3231, 0.6384], ["La", 0.9735, 0.6676, 0.927]]}, "definitions": "The barrier for holes is the channel's valence edge less the insulator's, and that for electrons is the insulator's conduction edge less the channel's. By our own rule, the glass's valence edge passes over one filled level for every 20 anions, which in oxides usually puts it 0.2 to 0.7 eV under the highest, and with nitrogen can put it further. Its conduction edge passes over up to as many empty levels that are spread over fewer than ten atoms.", "run_times": ["r²SCAN and HSE06 on the channel's crystal (4 atoms): 11 s on 16 vCPUs (Intel Xeon).", "melt, quench and vibrations of the glass with PET-MAD, 6 runs (100 atoms): 1,392 to 1,941 s each on 4 vCPUs (AMD EPYC).", "r²SCAN relaxation of the glass in the DFT code, 6 runs (100 atoms): 110 to 1,092 s each on 16 vCPUs (AMD EPYC, Intel Xeon).", "levels of the glass in the DFT code, once with HSE06 and twice with dielectric-dependent PBE0, 6 runs (100 atoms): 223 to 820 s each on 16 vCPUs (AMD EPYC, Intel Xeon).", "melt and quench of the insulator on the channel with PET-MAD, 10 runs (277 atoms): 650 to 2,382 s each on 16 vCPUs (AMD EPYC, Intel Xeon).", "r²SCAN relaxation of the stack in the DFT code, 10 runs (367 atoms): 335 to 1,178 s each on 16 vCPUs (AMD EPYC, Intel Xeon)."]}